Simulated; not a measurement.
{"formula": "BaMgAlSi2", "space_group": "I-4m2", "property": "Bader charges", "method": {"name": "r²SCAN, with Bader's analysis of the density", "program": "our DFT code", "known_error": "In our tests on over 100 crystals, our DFT code's and VASP's mean charges of an element differed by 0.01 e in the median, and by about 0.3 e at most, in perchlorates, where our DFT code's match a calculation with all the electrons."}, "notes": ["A Bader charge is not an oxidation state: in a salt it's usually smaller, and in an alloy it also counts how the atoms share the space.", "Our own script averages the atoms' charges, and gives any maximum of the density on a bond between two like atoms of a non-metal or metalloid to those atoms.", "Electrons between the atoms, as in an electride, count as an atom's unless the density has a maximum there."], "values": {"mean_charges_e": {"Ba": 1.16, "Mg": 1.55, "Al": 1.16, "Si": -1.93}, "mean_basin_volumes_Å3": {"Ba": 26.1, "Mg": 6.6, "Al": 13.6, "Si": 33.3}}, "structure": {"cell": {"a": 4.454, "c": 11.377}, "sites": [["Ba", "2a", 0, 0, 0], ["Mg", "2c", 0, 0.5, 0.25], ["Al", "2d", 0, 0.5, 0.75], ["Si", "4e", 0, 0, 0.3825]], "relaxed_in": "r²SCAN", "starting_structure": "a calculated one from the Alexandria database"}, "ground_state": {"method": "r²SCAN", "program": "our DFT code", "energy_above_hull_meV_per_atom": 58, "magnetic_order": "none"}, "run_times": {"this_property": ["Our DFT code, r²SCAN single point with Bader charges (5 atoms, 864 k-points): 12 s on 4 vCPUs (AMD EPYC)."]}}